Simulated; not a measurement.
{"formula": "Sc5Tl6", "space_group": "Immm", "property": "magnetic ground state among collinear orders", "method": {"name": "r²SCAN", "program": "dft", "known_error": "On metals with no moment on V to Ni or in an f shell in our tests, it told rightly whether a magnet has a net moment or is an antiferromagnet in 4 of 7, gave moments to 7 of 18 that have no magnetic order, and made weak magnets' moments several times too large. Its competing phases and elements may have used any of our builds. Put on one zero, their energies agreed within 0.13 meV per atom in nine of ten, but about one magnetic run in fifty ended in another state."}, "notes": ["The moments are spins alone, and a site's is that within a sphere whose radius is about 0.4 of its atom's shortest bond.", "A label such as Sc1 counts that element's sites, in the structure's order.", "The values with spin–orbit coupling rest on a further run, with no atom moved and the spins started along c. All the others leave it out."], "caution": "Some of these results are doubtful; see the notes after them.", "structure": {"cell": {"a": 5.035, "b": 7.004, "c": 15.194}, "sites": [["Sc", "2a", 0, 0, 0], ["Sc", "4i", 0, 0, 0.3304], ["Sc", "4j", 0.5, 0, 0.1599], ["Tl", "4h", 0, 0.2255, 0.5], ["Tl", "8l", 0, 0.2597, 0.1618]], "relaxed_in": "r²SCAN", "starting_structure": "a calculated one from the Alexandria database"}, "values": {"magnetic_order": "antiferromagnetic", "kind_of_order_is_decided_in_this_method": false, "net_moment_μB_per_formula_unit": 0.0, "site_moments_μB": {"Sc1": [0.34, -0.34], "Sc2": [0.04, -0.04], "Sc3": [0.31, -0.31]}, "with_spin_orbit": {"sizes_of_spin_moments_μB": {"Sc": {"from": 0.01, "to": 0.31}}}, "without_it_on_the_same_k_points": {"sizes_of_spin_moments_μB": {"Sc": {"from": 0.02, "to": 0.32}}}, "list_of_orders": [{"order": "parallel spins", "energy_meV_per_magnetic_atom": 0}, {"order": "the ground state's order (spins opposed in none of the Sc1–Sc3 pairs at 3.51 Å, none of the Sc1–Sc1 pairs at 5.05 Å, none of the Sc3–Sc3 pairs at 5.05 Å and all at 5.09 Å)", "energy_meV_per_magnetic_atom": 1.6}, {"order": "spins opposed in none of the Sc1–Sc3 pairs at 3.51 Å, half of the Sc1–Sc1 pairs at 5.05 Å and none of the Sc3–Sc3 pairs at 5.09 Å (0.3 μB on only 2/5 of the Sc)", "energy_meV_per_magnetic_atom": 5.0}]}, "ground_state": {"method": "r²SCAN", "program": "dft", "energy_above_hull_meV_per_atom": 41}, "notes_on_the_results": {"notes": ["By their coarse meshes of k-points, the list's energies can be several meV off.", "The magnetic order is undecided, since the lowest states are too close to rank with confidence. One of them has a net moment of 1.5 μB per formula unit, and the values are for another. Spins are parallel out to 5.03 Å, and opposed in all of the Sc3–Sc3 pairs at 5.11 Å and in all of the Sc1–Sc3 pairs at 6.24 Å. The spins form alternating (010) layers, 3.5 Å apart. DFT often gives a metal weak moments that the real one lacks, so this one's may not be real.", "This is the lowest state found from 13 collinear starts. The list's distances and energies, per magnetic atom, are from rougher runs with fewer k-points, on the structure relaxed from parallel spins. With the two compared states relaxed and with the full k-points, this state lies 1.4 meV per magnetic atom below parallel spins. The list leaves out further states, from +8.4 up. The atoms that count as magnetic here are 3/5 of the Sc."]}}